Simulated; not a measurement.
{"material": "amorphous SiO₂/largely crystalline HfO₂ with an oxide layer of Po", "family": "dipole layers between amorphous silica and largely crystalline hafnia", "design": {"dopant": "Po", "codopant": null, "share": 50}, "added_cations_1e14_per_cm2": {"Po": 7.26}, "method": "Learned potentials made this structure. NEP89 quenched the two films, and PET-MAD relaxed them, and then, with every mass set to 25 u, melted the middle of the stack at 5000 K, held it at 3200 K for 4.5 ps, cooled it to 1400 K in 9 ps and then to 100 K, and relaxed it. r²SCAN at 500 eV (PAW, Γ point, dipole correction) then relaxed it for up to 12 steps, towards 0.12 eV/Å. Atoms tagged 0 stayed where the potentials put them, and those tagged 2 moved as one body. The undoped stacks' and crystalline oxides' values were calculated beforehand in the DFT code, with the same PAW files. A threshold shift is the vacuum step of a blank, which is the same stack with a layer of HfO₂, less this stack's.", "check_against_measurements": "This method missed its check: for six elements, differences between mean shifts were 0.32 V off, where 0.25 was allowed and predicting no change gives 0.44. That supports a large change's direction, and not its size. The other quantities are unchecked. No measured shift was compared for Po.", "limits": "There is no silicon channel, gate metal or fixed charge, and the layer was put at the interface by hand. The potentials have no explicit long-range electrostatics. PET-MAD's energies favour large dipoles more than r²SCAN's do, so it probably exaggerates differences between layers. The slab's free faces can set its gap. The melt's height is fixed by an assumed volume for each oxide, which the added thickness mostly repeats.", "note": "This is one small glass. Its step scatters from glass to glass by 0.6 to 1.2 V, depending on the layer, so only the mean of many is a prediction. A state's shares are as the DFT code divides it among the atoms, and another division would give other shares.", "zero_of_the_shifts": "The blank only adds HfO₂ to HfO₂, which should shift nothing, yet its vacuum step lies 0.26 ± 0.05 V from that of the stack with no layer, for an unknown cause. So the zero of these shifts is unsure by about that much, and those from the blank were mostly more negative than the measured ones.", "threshold_shift_of_all_cells_V": {"mean": -0.785, "standard_error": 0.059, "cells": 126, "mean_from_the_stack_with_no_layer": -0.517}, "r2SCAN": {"vacuum_step_hafnia_less_silica_eV": -0.31, "slab_gap_eV": 2.897, "highest_filled_state_shares": {"O": 0.96, "Si": 0.0, "Hf": 0.04, "Po": 0.0}, "lowest_empty_state_shares": {"O": 0.49, "Si": 0.01, "Hf": 0.04, "Po": 0.46}, "threshold_shift_V": -1.298, "largest_force_left_eV_per_angstrom": 0.314, "dopants": {"Po": {"effective_coordination_number": 3.67, "oxygen_bond_angstrom": 2.075, "share_of_its_oxygens_on_Si": 0.39, "share_of_its_oxygens_on_Hf": 0.61}}, "Si_O_Si_bridges": 42, "oxygens_on_one_Si": 12, "O_O_bonds": 0}, "structure_from_the_learned_potentials": {"cell_angstrom": [10.5, 10.5, 30.0], "elements": "O O O Si O Si O Si O O O Si Si O Si O Si O O Si O O O Si Si O O O Si Si O Si O Si O Si O Si O Si O O Si O Si O O O O Si O O O O O O O O O O Si O Si O Si O O O O O Si O Hf Hf O Hf O O O O O O Hf O Hf Hf O Hf O Hf O O O O O Hf Hf Hf O O Hf O Hf O O O O Hf Hf O O O Hf O O O Hf O O Hf O O O Hf O O O O O O Hf O Hf O O O Hf O O Hf O O Hf O Po O O Po O O O Po Po O Po Po O O O Po O O O Po O O O O", "tags": "111010011010001111101001000000111001010101100100101101010011110010001110222112122122121111221112111212121121212122121122212221212111212212121221111111111111111111111111", "positions_angstrom": [[2.476, 5.821, 10.151], [3.555, 9.707, 12.356], [4.589, 0.216, 10.054], [3.048, 6.274, 8.712], [5.663, 5.89, 10.084], [3.704, 4.766, 6.246], [3.866, 1.414, 7.757], [4.516, 0.375, 11.661], [0.743, 4.436, 17.473], [5.513, 8.206, 5.632], [5.222, 6.368, 13.582], [8.765, 9.824, 6.565], [5.03, 0.634, 8.574], [2.208, 0.648, 5.808], [2.104, 9.136, 11.835], [8.946, 8.312, 11.918], [5.678, 7.302, 9.284], [0.18, 7.016, 10.212], [8.547, 1.586, 10.058], [8.962, 6.721, 6.756], [3.297, 2.644, 18.945], [8.94, 5.704, 8.035], [10.147, 10.12, 5.72], [1.328, 6.386, 11.166], [7.987, 1.631, 8.551], [7.657, 6.452, 5.785], [0.04, 3.918, 9.193], [5.44, 9.821, 7.682], [5.764, 9.775, 6.075], [8.961, 4.293, 8.832], [5.974, 0.447, 12.344], [7.796, 8.205, 14.746], [1.006, 1.459, 9.31], [3.611, 1.467, 6.157], [2.461, 5.691, 5.644], [6.675, 5.63, 13.745], [8.666, 0.412, 7.754], [9.07, 1.795, 11.565], [1.766, 6.825, 7.89], [0.886, 10.347, 9.328], [6.324, 6.992, 7.829], [7.819, 4.39, 10.003], [3.673, 3.315, 11.68], [6.371, 1.542, 8.624], [6.106, 6.777, 6.224], [9.129, 0.423, 12.412], [8.414, 3.063, 7.902], [5.112, 5.533, 5.821], [1.977, 9.7, 10.328], [1.471, 6.856, 6.281], [6.603, 8.357, 10.055], [9.949, 9.824, 9.889], [4.819, 0.511, 5.48], [0.65, 5.349, 12.183], [8.879, 8.308, 7.161], [5.217, 3.627, 11.104], [3.632, 4.993, 7.867], [3.628, 3.132, 5.834], [2.146, 7.546, 11.989], [0.054, 2.491, 11.494], [9.689, 9.472, 12.798], [7.804, 6.59, 14.434], [1.202, 9.896, 6.227], [1.726, 8.403, 5.747], [6.442, 4.726, 10.856], [1.096, 9.805, 7.831], [4.09, 7.516, 8.91], [7.354, 10.024, 5.748], [8.077, 2.728, 12.397], [2.404, 3.332, 10.602], [0.918, 2.863, 10.146], [10.402, 6.494, 6.014], [3.942, 9.614, 24.086], [9.199, 9.609, 24.098], [5.089, 0.861, 24.52], [2.642, 9.562, 20.394], [1.466, 4.317, 20.776], [0.162, 2.609, 22.702], [9.174, 6.144, 18.888], [5.414, 6.113, 22.701], [5.085, 4.364, 24.515], [3.754, 5.743, 18.308], [3.938, 6.11, 24.085], [7.945, 2.609, 22.515], [2.029, 9.591, 17.258], [1.28, 0.861, 22.984], [7.052, 4.372, 20.746], [8.098, 9.69, 20.474], [6.412, 0.131, 17.705], [7.781, 6.337, 20.352], [0.165, 9.611, 22.703], [7.94, 6.113, 22.514], [1.741, 0.918, 20.854], [9.236, 7.894, 20.774], [5.676, 7.236, 16.406], [1.275, 7.86, 22.98], [4.282, 4.015, 15.146], [5.17, 4.279, 19.057], [8.812, 9.143, 18.65], [2.649, 0.866, 24.459], [10.474, 7.798, 19.176], [10.342, 7.855, 24.513], [2.777, 6.094, 20.37], [5.084, 7.861, 24.517], [6.301, 6.008, 18.838], [4.214, 4.742, 20.645], [7.903, 0.861, 24.477], [4.905, 7.379, 18.267], [3.939, 2.61, 24.088], [0.804, 5.92, 15.174], [2.688, 6.108, 22.496], [6.694, 0.695, 20.908], [1.276, 4.359, 22.981], [2.694, 9.622, 22.498], [3.636, 10.34, 18.798], [5.42, 9.614, 22.706], [7.743, 2.374, 20.291], [6.361, 8.774, 14.231], [2.645, 4.362, 24.454], [9.197, 2.607, 24.098], [0.16, 6.108, 22.698], [6.688, 7.986, 20.753], [7.899, 7.862, 24.471], [6.53, 4.362, 22.997], [10.342, 4.358, 24.516], [0.73, 7.958, 17.063], [2.692, 2.609, 22.497], [1.124, 9.583, 19.038], [2.646, 7.863, 24.449], [1.421, 6.395, 18.924], [4.763, 1.348, 17.902], [3.284, 8.015, 17.052], [9.194, 6.107, 24.097], [9.13, 0.926, 20.261], [7.899, 4.36, 24.471], [7.949, 9.619, 22.515], [1.887, 6.246, 16.91], [10.346, 0.858, 24.518], [1.461, 7.884, 20.896], [6.534, 0.862, 23.0], [2.325, 3.048, 15.431], [5.419, 2.611, 22.707], [6.529, 7.862, 22.998], [3.867, 7.875, 19.992], [4.58, 7.798, 14.838], [6.029, 2.435, 19.143], [3.6, 0.36, 16.366], [6.681, 1.845, 13.77], [9.552, 3.719, 15.168], [7.952, 8.521, 16.341], [1.096, 0.264, 15.956], [0.711, 4.276, 14.065], [1.413, 2.613, 19.63], [4.826, 3.319, 17.039], [2.625, 1.151, 14.732], [8.904, 8.058, 9.95], [3.425, 4.068, 13.083], [8.825, 3.101, 18.6], [0.824, 9.616, 12.741], [9.259, 4.543, 17.209], [6.271, 4.316, 14.624], [7.081, 5.257, 12.243], [4.617, 1.996, 14.637], [8.308, 10.405, 16.97], [3.67, 1.707, 12.009], [7.65, 0.699, 15.079], [3.44, 5.792, 15.575], [9.151, 8.965, 14.227]]}, "structure_after_r2SCAN": {"cell_angstrom": [10.5, 10.5, 30.0], "elements": "O O O Si O Si O Si O O O Si Si O Si O Si O O Si O O O Si Si O O O Si Si O Si O Si O Si O Si O Si O O Si O Si O O O O Si O O O O O O O O O O Si O Si O Si O O O O O Si O Hf Hf O Hf O O O O O O Hf O Hf Hf O Hf O Hf O O O O O Hf Hf Hf O O Hf O Hf O O O O Hf Hf O O O Hf O O O Hf O O Hf O O O Hf O O O O O O Hf O Hf O O O Hf O O Hf O O Hf O Po O O Po O O O Po Po O Po Po O O O Po O O O Po O O O O", "tags": "111010011010001111101001000000111001010101100100101101010011110010001110222112122122121111221112111212121121212122121122212221212111212212121221111111111111111111111111", "positions_angstrom": [[2.518, 5.833, 10.164], [3.434, 9.809, 12.38], [4.518, 0.185, 10.022], [3.048, 6.274, 8.712], [5.693, 5.958, 10.106], [3.704, 4.766, 6.246], [3.866, 1.414, 7.757], [4.44, 0.4, 11.624], [0.446, 4.845, 17.514], [5.513, 8.206, 5.632], [5.007, 6.258, 13.789], [8.765, 9.824, 6.565], [5.03, 0.634, 8.574], [2.208, 0.648, 5.808], [2.012, 9.146, 11.876], [8.918, 8.296, 11.936], [5.682, 7.349, 9.272], [0.21, 7.028, 10.257], [8.519, 1.648, 10.076], [8.962, 6.721, 6.756], [3.019, 3.14, 18.973], [8.94, 5.704, 8.035], [10.147, 10.12, 5.72], [1.364, 6.374, 11.193], [7.987, 1.631, 8.551], [7.657, 6.452, 5.785], [0.04, 3.918, 9.193], [5.44, 9.821, 7.682], [5.764, 9.775, 6.075], [8.961, 4.293, 8.832], [5.889, 0.486, 12.298], [7.495, 8.38, 14.712], [0.942, 1.447, 9.272], [3.611, 1.467, 6.157], [2.461, 5.691, 5.644], [6.551, 5.69, 13.817], [8.666, 0.412, 7.754], [9.074, 1.835, 11.584], [1.766, 6.825, 7.89], [0.802, 10.337, 9.316], [6.324, 6.992, 7.829], [7.856, 4.456, 10.041], [3.677, 3.375, 11.534], [6.371, 1.542, 8.624], [6.106, 6.777, 6.224], [9.144, 0.424, 12.346], [8.414, 3.063, 7.902], [5.112, 5.533, 5.821], [1.844, 9.709, 10.378], [1.471, 6.856, 6.281], [6.632, 8.407, 10.0], [9.843, 9.808, 9.801], [4.819, 0.511, 5.48], [0.746, 5.316, 12.204], [8.879, 8.308, 7.161], [5.256, 3.631, 10.985], [3.632, 4.993, 7.867], [3.628, 3.132, 5.834], [2.182, 7.562, 12.006], [0.085, 2.479, 11.479], [9.59, 9.474, 12.834], [7.603, 6.73, 14.501], [1.202, 9.896, 6.227], [1.726, 8.403, 5.747], [6.451, 4.776, 10.855], [1.096, 9.805, 7.831], [4.09, 7.516, 8.91], [7.354, 10.024, 5.748], [8.16, 2.778, 12.485], [2.421, 3.328, 10.454], [0.912, 2.849, 10.111], [10.402, 6.494, 6.014], [3.47, 10.127, 23.999], [8.726, 10.122, 24.011], [4.616, 1.374, 24.433], [2.18, 10.07, 20.287], [1.008, 4.847, 20.681], [-0.31, 3.122, 22.614], [8.779, 6.605, 18.883], [4.942, 6.626, 22.614], [4.612, 4.876, 24.428], [3.337, 6.196, 18.209], [3.466, 6.623, 23.998], [7.472, 3.122, 22.428], [1.669, 9.991, 17.112], [0.807, 1.374, 22.896], [6.594, 4.857, 20.662], [7.636, 10.184, 20.389], [6.014, 0.509, 17.609], [7.337, 6.824, 20.281], [-0.307, 10.123, 22.616], [7.468, 6.625, 22.427], [1.278, 1.404, 20.754], [8.793, 8.415, 20.706], [5.328, 7.49, 16.359], [0.802, 8.372, 22.892], [4.066, 4.39, 14.924], [4.717, 4.73, 19.003], [8.392, 9.607, 18.553], [2.176, 1.378, 24.372], [10.041, 8.276, 19.124], [9.869, 8.368, 24.426], [2.344, 6.604, 20.306], [4.612, 8.374, 24.43], [5.879, 6.464, 18.768], [3.788, 5.267, 20.582], [7.43, 1.374, 24.39], [4.505, 7.817, 18.196], [3.467, 3.123, 24.001], [0.357, 6.116, 15.155], [2.215, 6.62, 22.41], [6.226, 1.206, 20.801], [0.804, 4.872, 22.894], [2.221, 10.134, 22.411], [3.171, 10.867, 18.679], [4.947, 10.126, 22.619], [7.324, 2.862, 20.237], [6.075, 8.778, 14.048], [2.173, 4.875, 24.367], [8.724, 3.119, 24.011], [-0.313, 6.621, 22.611], [6.227, 8.48, 20.633], [7.427, 8.374, 24.384], [6.058, 4.874, 22.91], [9.869, 4.87, 24.429], [0.383, 8.361, 16.9], [2.22, 3.121, 22.41], [0.716, 10.038, 18.872], [2.173, 8.376, 24.362], [1.023, 6.909, 18.831], [4.394, 1.819, 17.785], [2.964, 8.439, 16.838], [8.722, 6.62, 24.01], [8.677, 1.385, 20.19], [7.426, 4.873, 24.384], [7.476, 10.131, 22.428], [1.503, 6.635, 16.836], [9.874, 1.371, 24.431], [1.007, 8.399, 20.803], [6.062, 1.375, 22.914], [1.98, 3.424, 15.116], [4.946, 3.124, 22.62], [6.057, 8.375, 22.911], [3.411, 8.379, 19.848], [4.265, 7.907, 14.768], [5.717, 2.942, 18.938], [3.316, 0.736, 16.237], [6.399, 2.102, 13.568], [9.24, 3.757, 15.506], [7.524, 8.86, 16.273], [0.832, 0.672, 15.75], [0.207, 4.41, 14.175], [1.103, 3.13, 19.572], [4.367, 3.72, 16.877], [2.422, 1.47, 14.584], [8.898, 8.007, 9.981], [3.469, 4.208, 12.874], [8.572, 3.561, 18.65], [0.739, 9.533, 12.836], [8.932, 4.942, 17.251], [6.208, 4.357, 14.677], [6.969, 5.311, 12.303], [4.383, 2.321, 14.578], [7.882, 10.741, 16.851], [3.658, 1.783, 11.933], [7.223, 0.979, 14.923], [3.047, 6.109, 15.447], [8.891, 9.104, 14.234]]}, "run_times": ["melt and quench of 2 cells with the learned potential PET-MAD, 64 runs (168 atoms): 2,073 to 5,626 s each on 4 vCPUs (AMD EPYC, Intel Xeon).", "r²SCAN relaxation, 128 runs (168 atoms): 518 to 2,267 s each on 16 vCPUs (AMD EPYC, Intel Xeon).", "HSE06 single point, 4 runs (168 atoms): 678 to 897 s each on 16 vCPUs (AMD EPYC)."]}